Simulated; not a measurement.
{"formula": "LuAg2", "space_group": "I4/mmm", "property": "relaxed structure and ground state", "method": {"name": "r²SCAN0", "program": "dft", "in_general": "The crystal is relaxed with density functional theory in a plane-wave PAW code, using r²SCAN0, a hybrid of r²SCAN with a quarter of exact exchange, with spin. DFT starts from a learned potential's guess (PET-MAD or PET-OMat) where that lies near the starting structure, and from the starting structure too where the guess goes far. A few collinear magnetic orders are tried wherever a moment survives, and the relaxation keeps the starting symmetry unless such an order lowers it. All this is at 0 K, for perfectly ordered crystals, without zero-point energy, spin–orbit coupling, a Hubbard U or long-range dispersion forces. Here r²SCAN relaxes each crystal first and searches its magnetic orders. r²SCAN0 then relaxes it again on a coarser k-mesh, and its energy is corrected to the usual mesh by the change that r²SCAN shows between the two. In HSE06, where we tested it, that leaves an error of about 2 meV per atom in an insulator, and up to 20 in a metal. Where both functionals give a crystal no moments and a gap of over 0.15 eV, and r²SCAN shows that the coarser mesh displaces its structure, that is corrected in the same way."}, "notes": ["r²SCAN0 began from r²SCAN's result, and ran on a coarser k-mesh. Its energy is corrected to the usual mesh by the change that r²SCAN shows between the two, which in a metal leaves it uncertain by 5 to 20 meV per atom."], "structure": {"cell": {"a": 3.635, "c": 9.172}, "sites": [["Lu", "2a", 0, 0, 0], ["Ag", "4e", 0, 0, 0.3298]], "relaxed_in": "r²SCAN0", "starting_structure": "a calculated one from the Materials Project", "before_relaxation": {"space_group": "I4/mmm", "cell": {"a": 3.638, "c": 9.055}, "sites": [["Lu", "2a", 0, 0, 0], ["Ag", "4e", 0, 0, 0.3316]]}}, "values": {"volume_Å3_per_atom": 20.2, "density_g_per_cm3": 10.71, "formation_energy_eV_per_atom": -0.303, "band_gap_eV": 0.0, "magnetic_order": "none"}, "notes_on_the_results": {"notes": ["Relaxed LuAg₂: space group I4/mmm, 3 atoms in the primitive cell, 20.20 Å³ per atom, 10.71 g/cm³", "Neighbours: Lu has 10 Ag (8 at 3.01 and 2 at 3.02 Å) and 4 Lu at 3.63 Å. Ag has 5 Ag (4 at 2.96 and 1 at 3.12 Å) and 5 Lu (4 at 3.01 and 1 at 3.02 Å).", "Formation energy: −0.303 eV per atom, from hcp Lu (space group P6_3/mmc, ferromagnetic in the lowest state that our search found in r²SCAN0, unlike the real metal) and fcc Ag (space group Fm-3m).", "Magnetism: no moments. No lower state with moments came from a search in r²SCAN.", "r²SCAN had relaxed the crystal to 20.06 Å³ per atom.", "Band gap (r²SCAN0): none, so it is a metal."]}, "run_times": {"this_calculation": ["r²SCAN single point, 6 runs (3 atoms): from 4 s (432 k-points) to 10 s (3,888 k-points) on 4 vCPUs (AMD EPYC), summing to 41 s.", "r²SCAN relaxation (3 atoms, 600 k-points, 4 steps): 9 s on 4 vCPUs (AMD EPYC).", "r²SCAN relaxation (3 atoms, 3,888 k-points, 5 steps): 12 s on 16 vCPUs (AMD EPYC).", "r²SCAN0 relaxation (3 atoms, 432 k-points, 4 steps): 3.9 min on 16 vCPUs (AMD EPYC).", "Together these used 69 vCPU-minutes."]}}